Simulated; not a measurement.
{"formula": "Y3Ru2", "space_group": "I4/mmm", "property": "optical response and colour of a metal", "method": {"name": "r²SCAN+rVV10", "program": "dft", "known_error": "In our tests on 21 metals, its reflectance near 633 nm missed the measured one by 4 percentage points in the median, but by 19 to 28 in copper, TiN and AuAl₂, and in an earlier test by 38 in VN."}, "notes": ["The spectrum is that of independent particles, without local fields or spin–orbit coupling. The free electrons' damping isn't calculated, but taken as 0.1 eV. The transitions between bands are smeared by 0.1 eV, and their lifetimes, which would smooth peaks and dips, are left out.", "A reflectance is a flat surface's at normal incidence, and the colour is that of its mirror reflection in daylight. They and ε are means over polarisations. The film is free-standing and has that mean ε, and the sunlight is AM1.5G. The sphere is far smaller than the wavelength, and a value for a range is a mean over photon energy. The dip is the lowest clear local minimum from 390 to 750 nm, and its place is only rough.", "Local fields would change ε most for light polarised perpendicular to its layers.", "The lowest plasmon is taken as the first energy at which ε₁ rises through zero with an ε₂ under 2, or under 5 if that zero is sharp. The strongest peak of energy loss can lie far higher. Over 8 eV ε₁ often grazes zero, so the plasmon can be many eV wide, and another zero could have counted. Its energy hasn't been tested against measurement."], "values": {"unscreened_plasma_energy_of_free_electrons_eV": 4.34, "least_unscreened_plasma_energy_over_polarisations_eV": 4.08, "polarisation_of_plasmon_and_onset": "along c", "lowest_plasmon_eV": 11.77, "interband_onset_eV": null, "reflectance_percent": {"450 nm": 42, "550 nm": 47, "633 nm": 52, "650 nm": 53}, "permittivity_at_633_nm": {"ε1": -1.9, "ε2": 16}, "dip_in_reflectance": {"wavelength_nm": 440, "reflectance_percent": 41}, "interband_ε2": {"0.5 eV": 37, "0.75 eV": 29, "1 eV": 35, "1.25 eV": 27, "1.5 eV": 21, "2 eV": 16, "3 eV": 13, "5 eV": 8.2}, "plasmonic_quality_−ε1/ε2_at_633_nm": 0.12, "colour_CIELAB": {"L*": 75, "a*": 2, "b*": 6, "C*": 6}, "sunlight_absorbed_by_an_opaque_piece_percent": 44, "daylight_through_a_10_nm_film_percent": 31, "width_of_hyperbolic_range_eV": 0.0, "absorption_of_a_small_sphere_in_water_um2_per_um3": {"400 to 700 nm": 18, "700 to 1350 nm": 6.0}, "mean_interband_ε2_from_800_to_2500_nm": 29}, "structure": {"cell": {"a": 3.411, "c": 19.299}, "sites": [["Y", "2a", 0, 0, 0], ["Y", "4e", 0, 0, 0.1714], ["Ru", "4e", 0, 0, 0.4085]], "relaxed_in": "r²SCAN+rVV10", "starting_structure": "a guess, made by putting other elements into another crystal's structure, and relaxing or resizing it with learned potentials"}, "ground_state": {"method": "r²SCAN+rVV10", "program": "dft", "energy_above_hull_meV_per_atom": 0, "magnetic_order": "none"}, "notes_on_the_results": {"notes": ["The free electrons' plasma energy is 4.34 eV (4.1 across c and 4.8 along c). The plasmon is given for light polarised along c, where the crystal conducts best. That polarisation's ε₁ first rises through zero at 2.14 eV, but with an ε₂ of 11 that is too damped to count as a plasmon. The lowest zero that is sharp, or has little loss, is the plasmon at 11.77 eV.", "Up to 8 eV, the mean ε₂ of the transitions between bands has a local peak of 14 at 4.2 eV. For light polarised along c, the ε₂ of the transitions between bands is already over 1 at 0.3 eV, the lowest energy that is looked at, so no onset is given. A clear window, in which it stays under 1 just above the plasmon, is looked for only where the plasmon lies under 5 eV.", "At 633 nm, depending on the polarisation, it reflects 55% across c and 48% along c, a contrast of 7 points.", "The absorption of a small sphere of it in water has no strong, clear peak between 0.5 and 5 eV, but rises to 65 μm² per μm³ by 5 eV. The sphere's plasmon needs ε₁ near −3.5 and a small ε₂.", "From 0.73 eV to 1.24 eV, ε₁ is negative for one polarisation and positive for another, and that is the widest of several such stretches. But to count as hyperbolic it has to be larger in size than ε₂ in both, and no such range is 0.05 eV wide. Within that stretch it comes nearest at 0.88 eV, where ε is 12 + 32i across c and −30 + 39i along c."]}, "run_times": {"this_property": ["r²SCAN+rVV10 single point with independent-particle optics (5 atoms, 675 k-points, 91 bands, k·p interpolation between the k-points): 53 s on 4 vCPUs (AMD EPYC)."]}}